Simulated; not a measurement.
{"formula": "K7NbP4", "space_group": "Pmn2_1", "property": "electric field gradients and quadrupole couplings", "method": {"name": "r²SCAN+rVV10", "program": "dft", "known_error": "In our tests on 74 crystals, 83 quadrupole couplings of various elements lay typically 10% from the measured ones, and within 25% four times in five, though small ones can be far off."}, "notes": ["The gradients are for atoms at rest. Vzz is the tensor's principal value of largest size. A coupling is the size of eQVzz/h, for the isotope's tabulated quadrupole moment Q (Stone, IAEA, INDC(NDS)-0833, 2021). A site's number counts its element's sites in the structure's order.", "The remaining notes are on the crystal's structure and ground state.", "The gap in r²SCAN+rVV10 is typically 20 to 30% too narrow, by our tests."], "caution": "Some of these results are doubtful; see the notes after them.", "structure": {"cell": {"a": 9.914, "b": 8.924, "c": 8.06}, "sites": [["K", "2a", 0, 0.0413, 0], ["K", "2a", 0, 0.3434, 0.206], ["K", "2a", 0, 0.9097, 0.4717], ["K", "4b", 0.2089, 0.5354, 0.4921], ["K", "4b", 0.2141, 0.1669, 0.6624], ["Nb", "2a", 0, 0.6781, 0.8679], ["P", "2a", 0, 0.4162, 0.7902], ["P", "2a", 0, 0.6862, 0.1651], ["P", "4b", 0.2031, 0.8095, 0.7733]], "relaxed_in": "r²SCAN+rVV10", "starting_structure": "a guess, made by putting other elements into another crystal's structure, and relaxing or resizing it with learned potentials"}, "values": {"sites": {"K1": {"Vzz_1e21_V_per_m2": -1.28, "asymmetry": 0.88, "isotope": "39K", "quadrupole_coupling_size_MHz": 1.86, "highest_NQR_line_MHz": 1.04}, "K2": {"Vzz_1e21_V_per_m2": 2.65, "asymmetry": 0.22, "isotope": "39K", "quadrupole_coupling_size_MHz": 3.87, "highest_NQR_line_MHz": 1.95}, "K3": {"Vzz_1e21_V_per_m2": -2.65, "asymmetry": 0.87, "isotope": "39K", "quadrupole_coupling_size_MHz": 3.87, "highest_NQR_line_MHz": 2.16}, "K4": {"Vzz_1e21_V_per_m2": -3.2, "asymmetry": 0.4, "isotope": "39K", "quadrupole_coupling_size_MHz": 4.67, "highest_NQR_line_MHz": 2.39}, "K5": {"Vzz_1e21_V_per_m2": 1.62, "asymmetry": 0.16, "isotope": "39K", "quadrupole_coupling_size_MHz": 2.36, "highest_NQR_line_MHz": 1.18}, "Nb": {"Vzz_1e21_V_per_m2": 1.31, "asymmetry": 0.42, "Vzz_axis": "along c (towards a neighbouring P)", "isotope": "93Nb", "quadrupole_coupling_size_MHz": 10.1, "highest_NQR_line_MHz": 1.66}, "P1": {"Vzz_1e21_V_per_m2": 1.89, "asymmetry": 0.79}, "P2": {"Vzz_1e21_V_per_m2": -1.8, "asymmetry": 0.06}, "P3": {"Vzz_1e21_V_per_m2": -1.14, "asymmetry": 0.47}}}, "ground_state": {"method": "r²SCAN+rVV10", "program": "dft", "energy_above_hull_meV_per_atom": 0, "magnetic_order": "none"}, "notes_on_the_results": {"notes": ["By Löwdin's projections, Nb's d orbitals hold 4.09 electrons, and dxy + dx²−y² − (dxz + dyz)/2 − dz² is +0.01, with z along the axis of Vzz. These counts move charge from anions to cations, so they compare only between sites with like neighbours, and to about 0.03 electron. A positive imbalance makes Vzz more positive, but uneven p orbitals, which aren't counted, often outweigh it.", "Where the asymmetry is near 1, Vzz's sign and axis say little."]}, "run_times": {"this_property": ["r²SCAN+rVV10 single point with electric field gradients (24 atoms, 54 k-points): 29 s on 16 vCPUs (Intel Xeon).", "r²SCAN+rVV10 single point (24 atoms, 54 k-points): 51 s on 16 vCPUs (Intel Xeon).", "Together these used 21 vCPU-minutes."]}}